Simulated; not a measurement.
{"series": "In in place of Si at the dislocations of Si", "what_changes": "the dislocation", "about": "These values are gathered from the members' own records, and the series may have further members that aren't given here. A pair of members is compared in the methods that have both. The methods disagree on it if two put it in opposite orders, each by more than any stated margin, and it's otherwise too close to tell if one is within that margin. Signs are counted likewise. A percentage is null where the mean size is within the margin. Agreement between methods doesn't show that they're right.", "quantities": [{"quantity": "the binding energy at the best place found, with the Fermi level at mid-gap unless a note says otherwise, in eV (positive for attraction)", "methods_and_checks": ["Plane-wave PAW DFT, on periodic arrays of dislocations 1 to 4 nm apart. r²SCAN relaxed the structures, and the other methods are single points. This kind of calculation missed its small check against measurements. In Si, r²SCAN binds neutral O 44% and neutral B 90% more strongly than measured, and neutral Au 53% more weakly, though measurements average over sites. A weaker check of sites, mostly against images of nitride alloys, passed with 9 of 10: in eight cases in GaN, AlN and diamond (four from one experiment) r²SCAN puts the solute on the observed side of the core, as its size alone would, and in GaN it picks the dislocation that gathers more Al, but not the one that gathers more Mg. Binding energies in other hosts, and the charge levels, are unchecked."], "members": [{"member": "30° Shockley partial", "note": "Its charge is −1 at the core and −1 in the perfect crystal.", "r²SCAN": 0.5, "HSE06": 0.52, "dielectric-dependent r²SCAN hybrid": 0.52}, {"member": "90° Shockley partial (double period)", "note": "Its charge is −1 at the core and −1 in the perfect crystal. Its record lists doubts.", "r²SCAN": 0.75, "HSE06": 0.77, "dielectric-dependent r²SCAN hybrid": 0.76}, {"member": "90° Shockley partial (single period)", "note": "Its charge is −1 at the core and −1 in the perfect crystal.", "r²SCAN": 0.72, "HSE06": 0.74, "dielectric-dependent r²SCAN hybrid": 0.73}, {"member": "Frank partial of interstitial type", "note": "Its charge is −1 at the core and −1 in the perfect crystal.", "r²SCAN": 1.0, "HSE06": 1.03, "dielectric-dependent r²SCAN hybrid": 1.02}, {"member": "Frank partial of vacancy type", "note": "Its charge is +1 at the core and −1 in the perfect crystal.", "r²SCAN": 1.07, "HSE06": 1.16, "dielectric-dependent r²SCAN hybrid": 1.06}, {"member": "perfect 60° dislocation (glide set)", "note": "Its charge is −1 at the core and −1 in the perfect crystal. In r²SCAN the clean cell would itself take up charge at that Fermi level, so the neutral line isn't the true reference there.", "r²SCAN": 1.21, "HSE06": 1.24, "dielectric-dependent r²SCAN hybrid": 1.23}, {"member": "Lomer edge dislocation", "note": "Its charge is −1 at the core and −1 in the perfect crystal. Its record lists doubts.", "r²SCAN": 1.5, "HSE06": 1.54, "dielectric-dependent r²SCAN hybrid": 1.53}, {"member": "perfect screw dislocation (glide set)", "note": "Its charge is −1 at the core and −1 in the perfect crystal.", "r²SCAN": 0.54, "HSE06": 0.54, "dielectric-dependent r²SCAN hybrid": 0.53}], "agreement": {"margin": 0.03, "all methods": {"on_each_member's_sign": {"agree": 8, "disagree": 0}, "on_each_pair's_order": {"agree": 26, "disagree": 0, "too_close_to_tell": 2}}, "HSE06 against r²SCAN": {"on_each_member's_sign": {"agree": 8, "disagree": 0}, "on_each_pair's_order": {"agree": 26, "disagree": 0, "too_close_to_tell": 2}, "mean_difference": 0.0312, "mean_absolute_difference_as_percent_of_the_mean_size": 3.4, "mean_absolute_difference_in_changes_between_members_as_percent_of_their_mean_size": 6.6}, "dielectric-dependent r²SCAN hybrid against r²SCAN": {"on_each_member's_sign": {"agree": 8, "disagree": 0}, "on_each_pair's_order": {"agree": 26, "disagree": 0, "too_close_to_tell": 2}, "mean_difference": 0.0113, "mean_absolute_difference_as_percent_of_the_mean_size": 1.8, "mean_absolute_difference_in_changes_between_members_as_percent_of_their_mean_size": 4.0}}}]}